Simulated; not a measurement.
{"formula": "Ti6Ir5Pt", "space_group": "C2/m", "property": "Mössbauer parameters", "of": {"nucleus": "193Ir"}, "method": {"name": "r²SCAN", "program": "dft", "known_error": "These runs use the DFT code's usual PAW data, as the ground state did."}, "notes": ["The hyperfine field rests on the calculated magnetic order, leaves out its orbital and dipolar parts, which can be as large, and isn't given as a value. It has hardly been tested at this nucleus, and may be several times off.", "Spin–orbit coupling is left out, which can move the gradients at and beside Ir and Pt. In our tests it moved some heavy elements' by next to nothing, and Bi's in Bi₂Se₃ by over half.", "The gradients are those of the magnetic state, whose order, uneven filling of the orbitals or slight distortion can give a site a gradient or an asymmetry that the structure's symmetry forbids.", "The remaining notes are on the crystal's structure and ground state.", "r²SCAN can give a metal moments that are too large, or that the real one lacks, and can choose the wrong order."], "caution": "Some of these results are doubtful; see the notes after them.", "values": {"sites": {"Ir1": {"isomer_shift_mm_per_s": 1.43, "quadrupole_splitting_mm_per_s": -2.08, "Vzz_1e21_V_per_m2": -13.3, "asymmetry": 0.32, "Vzz_axis": "towards a neighbouring Ir", "contact_hyperfine_field_T": null}, "Ir2": {"isomer_shift_mm_per_s": 1.19, "quadrupole_splitting_mm_per_s": -0.1, "contact_hyperfine_field_T": null}, "Ir3": {"isomer_shift_mm_per_s": 1.18, "quadrupole_splitting_mm_per_s": -0.3, "Vzz_1e21_V_per_m2": -1.86, "asymmetry": 0.6, "Vzz_axis": "along b (towards a neighbouring Ir)", "contact_hyperfine_field_T": null}}, "mean_isomer_shift_mm_per_s": 1.23}, "structure": {"cell": {"a": 13.534, "b": 5.881, "c": 4.559, "beta": 98.48}, "sites": [["Ti", "4g", 0, 0.2451, 0], ["Ti", "8j", 0.1638, 0.2475, 0.7021], ["Ir", "2c", 0, 0, 0.5], ["Ir", "4i", 0.1741, 0, 0.2072], ["Ir", "4i", 0.328, 0, 0.7953], ["Pt", "2d", 0, 0.5, 0.5]], "relaxed_in": "r²SCAN", "starting_structure": "a calculated one from the Alexandria database"}, "ground_state": {"method": "r²SCAN", "program": "dft", "energy_above_hull_meV_per_atom": 23, "magnetic_order": "antiferromagnetic"}, "notes_on_the_results": {"notes": ["The parameters are for atoms at rest. Velocities are for the γ ray of 73 keV. The splitting has the sign of eQVzz, for the ground level's tabulated quadrupole moment Q of +751 mb (Stone, IAEA, INDC(NDS)-0833, 2021). A site's number counts its element's sites in the structure's order.", "At Ir1 the calculation gives a contact hyperfine field of zero.", "At Ir2, a coarser mesh of k-points changes the quadrupole splitting by 0.03 mm/s.", "So its gradient, in 10²¹ V/m², isn't given as a value: Vzz = −0.60 at 35° to its shortest bond (to Ti) and η = 0.92.", "At Ir2 the calculation gives a contact hyperfine field of size 7.7 T.", "At Ir3, a coarser mesh of k-points changes the quadrupole splitting by 0.03 mm/s.", "At Ir3 the calculation gives a contact hyperfine field of size 0.1 T.", "By Löwdin's projections in the DFT code, Ir1's d orbitals hold 8.04 electrons, and dxy + dx²−y² − (dxz + dyz)/2 − dz² is +0.02, with z along the axis of Vzz; Ir2's d orbitals hold 7.98 electrons, and dxy + dx²−y² − (dxz + dyz)/2 − dz² is +0.01, with z along the axis of Vzz; Ir3's d orbitals hold 7.99 electrons, and dxy + dx²−y² − (dxz + dyz)/2 − dz² is +0.02, with z along the axis of Vzz. These counts move charge from anions to cations, so they compare only between sites with like neighbours, and to about 0.03 electron. A positive imbalance makes Vzz more positive, but uneven p orbitals, which aren't counted, often outweigh it.", "The isomer shift is against Ir metal, from the density at the nucleus by a straight line that is fitted to the measured shifts of 7 sites. So few sites make the known error itself unsure, and five of them are complex ions, which we calculated in salts of our own choice."]}, "run_times": {"this_property": ["r²SCAN single point with electric field gradients (24 atoms, 576 k-points, spin-polarised): 12 min on 60 vCPUs (Intel Xeon).", "r²SCAN single point with electric field gradients on a coarser k-mesh as a check (24 atoms, 252 k-points, spin-polarised): 4.3 min on 16 vCPUs (Intel Xeon).", "r²SCAN single point (24 atoms, 288 k-points, spin-polarised): 3.9 min on 16 vCPUs (AMD EPYC).", "Together these used 15 vCPU-hours."]}}